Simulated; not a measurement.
{"formula": "LiInF4", "space_group": "Pbcn", "property": "band gap under pressure", "method": {"name": "r²SCAN, from cells of slightly less and more volume with the shape and atoms relaxed, at 0 K", "program": "dft", "known_error": "In our tests of r²SCAN on nine mostly stiff crystals without moments, the gap's dE/d ln V was on average 1.0 eV from the measured one and its dE/dP 7 meV per GPa, though a soft crystal's error per GPa can be many times that."}, "notes": ["The remaining notes are on the crystal's structure and ground state.", "The gap of a halide in r²SCAN is typically 25 to 35% too narrow, by our tests."], "values": {"gap_slope_with_pressure_meV_per_GPa": 47.9, "gap_slope_with_log_volume_eV": -3.47, "least_direct_gap_slope_with_log_volume_eV": -3.47, "hydrostatic_bulk_modulus_GPa": 72.5}, "structure": {"cell": {"a": 4.759, "b": 11.683, "c": 4.977}, "sites": [["Li", "4c", 0, 0.0551, 0.25], ["In", "4c", 0, 0.3322, 0.25], ["F", "8d", 0.2273, 0.1916, 0.0833], ["F", "8d", 0.2362, 0.0561, 0.5676]], "relaxed_in": "r²SCAN", "starting_structure": "a measured one from the Crystallography Open Database"}, "ground_state": {"method": "r²SCAN", "program": "dft", "energy_above_hull_meV_per_atom": 0, "band_gap_eV": 5.18, "magnetic_order": "none"}, "notes_on_the_results": {"notes": ["With 2% less and more volume (steps of 0.02 in ln V), and the shape and atoms relaxed, the pressure changes by +1.54 and −1.36 GPa, which is a bulk modulus of 72.5 GPa. Each 1% of volume changes a by 0.21%, b by 0.46% and c by 0.34%.", "The r²SCAN gap changes by +72 meV when squeezed and by −67 meV when stretched, so dE/d ln V is −3.47 eV and dE/dP is 47.9 meV per GPa.", "The gap stays direct, so the least direct gap has nearly the same slope."]}, "run_times": {"this_property": ["r²SCAN relaxation in a fixed cell, 8 runs (24 atoms, 128 k-points): from 12 s (1 step) to 21 s (5 steps) on 16 vCPUs (AMD EPYC), summing to 2.2 min.", "r²SCAN single point with band energies, 3 runs (24 atoms, 32 k-points, bands at 36 k-points): 7 to 8 s each on 16 vCPUs (AMD EPYC), summing to 22 s.", "Together these used 41 vCPU-minutes."]}}